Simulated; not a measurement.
{"formula": "Ag3Au3In", "space_group": "P6_3/m", "property": "optical response and colour of a metal", "method": {"name": "r²SCAN", "program": "dft", "known_error": "In our tests on 21 metals, its reflectance near 633 nm missed the measured one by 4 percentage points in the median, but by 19 to 28 in copper, TiN and AuAl₂, and in an earlier test by 38 in VN."}, "notes": ["The spectrum is that of independent particles, without local fields or spin–orbit coupling. The free electrons' damping isn't calculated, but taken as 0.1 eV. The transitions between bands are smeared by 0.1 eV, and their lifetimes, which would smooth peaks and dips, are left out.", "A reflectance is a flat surface's at normal incidence, and the colour is that of its mirror reflection in daylight. They and ε are means over polarisations. The film is free-standing and has that mean ε, and the sunlight is AM1.5G. The sphere is far smaller than the wavelength, and a value for a range is a mean over photon energy.", "r²SCAN puts the filled d bands of Ag and Au too high, so any transitions from them begin too low, in a true metal by some tenths of an eV.", "The lowest plasmon is taken as the first energy at which ε₁ rises through zero with an ε₂ under 2, or under 5 if that zero is sharp."], "values": {"unscreened_plasma_energy_of_free_electrons_eV": 6.47, "least_unscreened_plasma_energy_over_polarisations_eV": 5.83, "polarisation_of_plasmon_and_onset": "along c", "lowest_plasmon_eV": null, "interband_onset_eV": null, "reflectance_percent": {"450 nm": 59, "550 nm": 82, "633 nm": 86, "650 nm": 87}, "permittivity_at_633_nm": {"ε1": -19, "ε2": 6.5}, "interband_ε2": {"0.5 eV": 169, "0.75 eV": 70, "1 eV": 37, "1.25 eV": 21, "1.5 eV": 12, "2 eV": 5.7, "3 eV": 6.0, "5 eV": 4.1}, "plasmonic_quality_−ε1/ε2_at_633_nm": 2.9, "colour_CIELAB": {"L*": 92, "a*": -4, "b*": 17, "C*": 18}, "sunlight_absorbed_by_an_opaque_piece_percent": 18, "daylight_through_a_10_nm_film_percent": 43, "width_of_hyperbolic_range_eV": 0.0, "absorption_of_a_small_sphere_in_water_um2_per_um3": {"400 to 700 nm": 29, "700 to 1350 nm": 1.5}, "mean_interband_ε2_from_800_to_2500_nm": 51}, "structure": {"cell": {"a": 7.729, "c": 4.845}, "sites": [["Ag", "6h", 0.4742, 0.0985, 0.25], ["Au", "6h", 0.0514, 0.81, 0.25], ["In", "2c", "1/3", "2/3", 0.25]], "relaxed_in": "r²SCAN", "starting_structure": "a calculated one from the Alexandria database"}, "ground_state": {"method": "r²SCAN", "program": "dft", "energy_above_hull_meV_per_atom": 46, "magnetic_order": "none"}, "notes_on_the_results": {"notes": ["The free electrons' plasma energy is 6.47 eV (5.8 across c and 7.6 along c). The plasmon is given for light polarised along c, where the crystal conducts best. That polarisation's ε₁ first rises through zero at 6.22 eV, but with an ε₂ of 3.0 that is too damped to count as a plasmon. With such a loss a zero counts only if its width is under a fifth of its energy, and this one's width is 3.74 eV. That polarisation has no plasmon up to 23 eV.", "Up to 8 eV, the mean ε₂ of the transitions between bands has a local peak of 6.7 at 3.2 eV. For light polarised along c, the ε₂ of the transitions between bands is already over 1 at 0.3 eV, the lowest energy that is looked at, so no onset is given.", "At 633 nm, depending on the polarisation, it reflects 88% across c and 84% along c, a contrast of 4 points.", "Between 0.5 and 5 eV, a small sphere of it in water absorbs with its most prominent peak at 2.79 eV, where its cross-section for each volume is 61 μm² per μm³ and ε is −4.2 + 4.4i. By 5 eV that cross-section has risen further, to 94. The sphere's plasmon needs ε₁ near −3.5 and a small ε₂.", "From 6.11 eV to 6.22 eV, ε₁ is negative for one polarisation and positive for another. But to count as hyperbolic it has to be larger in size than ε₂ in both, and no such range is 0.05 eV wide. Within that stretch it comes nearest at 6.18 eV, where ε is 0.07 + 3.4i across c and −0.06 + 3.0i along c."]}, "run_times": {"this_property": ["r²SCAN single point with independent-particle optics (14 atoms, 324 k-points, 206 bands, k·p interpolation between the k-points): 95 s on 4 vCPUs (AMD EPYC)."]}}